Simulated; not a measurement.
{"what": "Modifying a surface, as before an etch: added HCl, on diamond(100)-(2×1), with one H on each dimer atom", "coverage": "4 HCl molecules in the cell, which is 4.0 per nm², or 1/4 for each (1×1) cell of the unreconstructed face", "series": "The coverage changes, through 1, 2, 3, 4 and 6 in the cell.", "method": "Plane-wave PAW DFT in our DFT code, with a smooth cutoff centred on 570 eV, a Γ-centred 3×3 mesh, a dipole correction, and Gaussian smearing of 0.02 eV, extrapolated to zero. Slabs and gases were relaxed in r²SCAN+rVV10. RPBE, rev-vdW-DF2 and HSE06 are single points on the r²SCAN+rVV10 structures and lattice, and of those only rev-vdW-DF2 has dispersion. The cell keeps the untreated lattice, so a modified layer can be strained. Energies have no zero-point, thermal or spin–orbit terms, and none is a barrier. Each slab's energy had a search for lower electronic states, spin-polarised ones included (a lighter one in HSE06). Each gas is the lowest of a few shapes, in each functional's own lowest spin, which needn't be the measured ground state.", "starting_surface": "C₁₂₈H₃₂, over 101.2 Å². The slab was cut from the bulk crystal, with 8 atomic layers and a back of H-ended dimers. The lowest 3 layers and their H are held.", "search": "Basin hopping with short anneals, on the learned potentials PET-MAD-XS and PET-MAD-S (1.6), which have no spin, tried 9,269 structures, with the added atoms on the surface, in its bonds and beneath it. From the lowest, 200 more were tried on another learned potential. The lowest structures at a neighbouring coverage (after a further search) and with other added elements were also tried here, first on a learned potential. The structure shown was missed by this coverage's own search, and made from the lowest with another element in the added one's place. The surface's own atoms could move, but none was added or lost. A structure didn't count if a molecule had come off (but for a hydride that hydrogen bonds hold), if two like added atoms had bonded, if one lay among the held atoms, or if it stood over 6 Å above the starting top. DFT calculated 17 of them and relaxed 6, with PET-MAD-S choosing the optimiser's steps. The lowest in this cell needn't be the real surface's form, nor one that it can reach.", "known_errors": "This kind's check against measurements passed for structures, and missed for energies and levels. In r²SCAN+rVV10, 25 bond lengths of adatoms on metals, Si and Ge were off by a mean 1.3% (0.03 Å), and the commonest site was right in all 30 layers, though for I on Ni(100) the lowest structure was a rebuilt one, and not the measured overlayer. It overbound H, O, Cl and I on metals by a mean 12% of the bond to the free atom (0.41 eV in 14 cases, against a mark of 8%), and by 28% in the four with a halogen. On those 14, rev-vdW-DF2 erred by 12% and RPBE by 5%. They take the lowest calculated coverage, which can be below the measured one. In r²SCAN+rVV10, eight changes of a work function, ionisation energy or electron affinity were off by a mean 38% (0.51 eV, against a mark of 25%), and 11 of 12 measured signs were right. The largest error was 87% (2.6 eV), for O on diamond, where the search found a rebuilt layer that the real surface needn't have. No binding energy was checked on a semiconductor. Against nine measured enthalpies of reactions among main-group gases, the bare electronic energies were off by a mean 2% (0.16 eV) in r²SCAN+rVV10, 8% in RPBE, 5% in rev-vdW-DF2 and 2% in HSE06. Against four of tungsten's fluorides, which also lack spin–orbit coupling, r²SCAN+rVV10 overbound by a mean 7% (0.9 eV). Removal energies haven't been checked against measurements, and aren't etch rates. They can jump by several eV between coverages, with how well the hole heals. Of about 1,600 whose remaining atoms another calculation also reached, a fifth were over 10% lower with the rest in its lowest known form. RPBE's removal energies can be far below the others'. In one test each on Si, TiN and HfO₂, relaxing the slabs in RPBE at its own volume raised them by 1, 5 and 19% (up to 0.65 eV), which closed under a fifth of that difference. A second search, twice as hard and from another seed, ended over 0.05 eV a cell above or below the first in 3 of 78 plain overlayers, and in 33 of 76 rebuilt layers. Those 33 differed by a median 3% of the mean reaction energy (0.04 eV), and four by over 10%. On the same structures and one k-point, VASP differed from our DFT code by a mean 0.7% in both 173 reaction energies (0.01 eV) and 100 removal energies (0.03 eV). Lower structures can still have been missed. A rebuilt layer's shift of levels depends on the structure that its search ended in, which all the methods share. In 76 such layers a second search moved it by a mean 22% (0.24 eV) in r²SCAN+rVV10, and by up to 2 eV, with a change of sign. It moved 78 plain overlayers' shifts by a mean 4%, and seven of those by 0.05 to 0.5 eV.", "lowest_structure_in_r²SCAN+rVV10": "Back bonds broken in the cell: 1. Added atoms that lie beneath a neighbour, other than H on N, O or a halogen: 0. Still whole: 3 of the 4 HCl. A whole HCl that only dispersion holds didn't count, and would probably be lower.", "reaction_energies_eV (negative is downhill)": [{"reaction": "HCl(g) → HCl(surface, split or whole)", "mean_from_the_starting_surface": {"r²SCAN+rVV10": 0.02, "RPBE": 0.44, "rev-vdW-DF2": 0.06, "HSE06": 0.24}, "methods_on_its_sign": "too near zero to tell", "mean_from_3_to_4_in_the_cell": {"r²SCAN+rVV10": -0.27, "RPBE": -0.02, "rev-vdW-DF2": -0.26, "HSE06": -0.11}}], "taking_off_an_atom": {"about": "The energy to take one atom of the surface into the gas, alone or with ligands from within 5 Å. PET-MAD-S ranked up to 12 unlike atoms that have enough within that reach, mostly with only their own and the nearest others, and DFT relaxed what the easiest of those left behind. That had no further search, so each value is an upper bound on its reaction's energy in this cell. A lone atom was taken from a modified site. Bonds and moves are net changes, since a like atom can drop into the hole. Only these products were tried.", "from_this_surface": [{"leaves_as": "CH₂(g)", "its_unpaired_electrons_in_r²SCAN+rVV10": 2, "energy_eV": {"r²SCAN+rVV10": 5.95, "RPBE": 5.13, "rev-vdW-DF2": 6.0, "HSE06": 6.23}, "methods_on_the_sign": "they agree", "bonds_cut": {"C–C": 2}, "its_ligands": "It had 2 of its 2 ligands already.", "atoms_tried": 12, "largest_move_of_the_rest_Å": 1.31}], "from_the_starting_surface": [{"leaves_as": "CH(g)", "its_unpaired_electrons_in_r²SCAN+rVV10": 1, "energy_eV": {"r²SCAN+rVV10": 10.74, "RPBE": 10.02, "rev-vdW-DF2": 10.79, "HSE06": 11.13}, "methods_on_the_sign": "they agree", "bonds_cut": {"C–C": 3}, "its_ligands": "It had 1 of its 1 ligand already.", "atoms_tried": 3, "largest_move_of_the_rest_Å": 0.38}], "gave_no_value": ["CCl₂"]}, "the_modified_layer": {"about": "All in r²SCAN+rVV10, as means over each group. For the surface's own atoms, two numbers are the values before and after the modification. Bonds are judged by distance. A back bond joins two of the starting surface's atoms, other than H and terminal groups, and counts as broken once it's 25% longer or another atom has gone into it. ICOHP (more negative for a stronger covalent bond, and not a bond energy) and the bond order ICOBI come from our DFT code's own, still provisional projection, and compare only between bonds of the same elements. Bader's charges are left out where their basins are in doubt. Löwdin's depend on the projection, and show only trends. The starting surface already has atoms like the added ones, so which count as added, here and in the structure, goes only by matching their places, and differs from the net change. That also counts any contact that has only slipped across our limit for a bond, with hardly a move.", "added_atoms": [{"atoms": "3 Cl, bonded to 1 H", "height_over_those_Å": 0.22, "Bader_charge_e": -0.36, "Löwdin_charge_e": -0.19, "Cl–H": {"length_Å": 1.305, "ICOHP_eV": -7.55, "ICOBI": 0.85}}, {"atoms": "1 Cl, bonded to 1 C", "height_over_those_Å": 1.74, "Bader_charge_e": -0.33, "Löwdin_charge_e": -0.07, "Cl–C": {"length_Å": 1.85, "ICOHP_eV": -7.04, "ICOBI": 0.87}}, {"atoms": "2 H, bonded to 1 C", "height_over_those_Å": 0.44, "Bader_charge_e": 0.0, "Löwdin_charge_e": 0.18, "H–C": {"length_Å": 1.073, "ICOHP_eV": -9.25, "ICOBI": 0.9}}, {"atoms": "2 H, bonded to 1 Cl", "height_over_those_Å": 0.06, "Bader_charge_e": 0.34, "Löwdin_charge_e": 0.25, "H–Cl": {"length_Å": 1.299, "ICOHP_eV": -7.63, "ICOBI": 0.86}}], "net_change_in_the_count_of_H_atoms, by_their_bonds_to_atoms_other_than_H": {"H on C": 1, "H on Cl": 3}, "lowest_and_highest_added_atom_over_the_starting_top_Å": [-0.52, 2.69], "mean_distance_to_the_nearest_like_added_atom_Å": {"H": 3.33, "Cl": 3.5}, "the_surface's_atoms": [{"atoms": "1 C, bonded to 1 Cl of the added atoms", "rise_Å": -0.01, "Bader_charge_e": [0.01, 0.08], "change_of_Löwdin_charge_e": 0.2, "back_bonds_an_atom": {"before": 3.0, "kept": 3.0}, "kept_back_bonds": {"to": "C", "length_Å": [1.566, 1.564], "ICOHP_eV": [-10.07, -10.25], "ICOBI": [0.962, 0.959]}}, {"atoms": "2 C, bonded to 1 H of the added atoms", "rise_Å": 0.07, "Bader_charge_e": [0.01, 0.03], "change_of_Löwdin_charge_e": -0.16, "back_bonds_an_atom": {"before": 3.0, "kept": 2.0, "broken": 1.0}, "kept_back_bonds": {"to": "C", "length_Å": [1.538, 1.529], "ICOHP_eV": [-10.65, -10.71], "ICOBI": [0.972, 0.98]}}], "broken_back_bonds_in_the_cell": 1, "held_by_hydrogen_bonds_alone": {"HCl": 3}}, "levels_eV": {"about": "The edges are the highest filled and lowest empty levels on the mesh, from the vacuum over the top face. The whole slab's are often states of its untreated back, so the upper half's take only levels with a third or more of their weight above about the starting slab's middle, and can jump by 1 eV or more as a level crosses that share. They are a thin slab's, which may be surface states, and aren't the bulk's ionisation energy or electron affinity.", "edges": {"r²SCAN+rVV10": {"before": {"whole_slab": [-4.39, -0.44], "upper_half": [-4.39, -0.44]}, "after": {"whole_slab": [-5.13, -1.26], "upper_half": [-5.13, -1.26]}}, "HSE06": {"before": {"whole_slab": [-4.87, -0.55], "upper_half": [-4.87, -0.55]}, "after": {"whole_slab": [-5.62, -1.3], "upper_half": [-5.62, -1.15]}}}, "rise_of_the_vacuum_level_over_the_held_atoms'_potential": {"r²SCAN+rVV10": 0.73, "RPBE": 0.73, "rev-vdW-DF2": 0.69, "HSE06": 0.75}}, "other_structures": {"others_that_r²SCAN+rVV10_relaxed_to_within_0.01_to_0.2_eV_a_cell": 0, "some_with_other_sites_or_bonds (which needn't be the next lowest)": [{"r²SCAN+rVV10_energy_above_this_one_eV_a_cell": 1.2, "added_atoms": "2 Cl bonded to 1 C; 2 Cl bonded to 1 H; 2 H bonded to 1 C; 2 H bonded to 1 Cl. Broken bonds of the surface's own: 2."}]}, "structure": {"about": "Relaxed in r²SCAN+rVV10, in Cartesian Å, and without its 80 deepest atoms.", "cell": [[10.062, 0.0, 0.0], [0.0, 10.062, 0.0], [0.0, 0.0, 28.0]], "added": ["H 9.60 7.83 12.82", "Cl 1.52 8.78 12.81", "Cl 8.47 7.17 12.77", "H 7.11 9.08 12.64", "Cl 6.36 0.06 12.58", "Cl 2.52 6.16 10.83", "H 7.55 9.90 9.63", "H 7.55 5.24 9.61"], "others": ["H 1.94 7.79 12.05", "H 5.01 8.80 10.14", "H 0.02 8.80 10.14", "H 2.52 3.72 10.13", "H 10.06 3.76 10.13", "H 5.04 3.76 10.13", "H 7.55 3.66 10.12", "H 2.52 8.82 10.12", "H 5.03 6.32 10.12", "H 10.06 6.32 10.12", "H 7.54 1.39 10.10", "H 10.06 1.27 10.10", "H 2.52 1.27 10.10", "H 5.04 1.27 10.09", "H 7.55 8.30 10.08", "H 7.55 6.84 10.04", "C 7.55 8.92 9.20", "C 7.55 6.22 9.17", "C 5.03 8.39 9.13", "C 10.06 8.39 9.13", "C 2.52 3.32 9.12", "C 10.06 3.34 9.12", "C 5.03 3.34 9.12", "C 10.05 6.75 9.11", "C 5.04 6.75 9.11", "C 2.52 8.40 9.11", "C 10.06 1.72 9.10", "C 5.03 1.72 9.10", "C 2.52 1.71 9.09", "C 2.52 6.79 9.09", "C 7.55 3.32 9.09", "C 7.55 1.75 9.07", "C 6.29 8.79 8.33", "C 8.80 8.79 8.33", "C 1.26 3.70 8.31", "C 3.77 3.70 8.31", "C 1.25 8.75 8.31", "C 3.78 8.75 8.31", "C 3.78 6.40 8.31", "C 1.25 6.40 8.31", "C 8.80 6.35 8.31", "C 6.29 6.35 8.30", "C 8.81 3.70 8.30", "C 6.28 3.70 8.30", "C 1.26 1.37 8.28", "C 3.77 1.37 8.28", "C 8.81 1.37 8.27", "C 6.28 1.37 8.27", "C 1.26 5.03 7.50", "C 3.77 5.03 7.50", "C 1.26 0.01 7.49", "C 3.77 0.01 7.49", "C 6.27 0.02 7.47", "C 8.83 5.03 7.47", "C 6.27 5.03 7.47", "C 8.82 0.02 7.47", "C 6.33 7.59 7.37", "C 8.76 7.59 7.37", "C 1.26 7.59 7.32", "C 3.77 7.59 7.32", "C 1.26 2.56 7.30", "C 3.77 2.56 7.30", "C 8.81 2.56 7.30", "C 6.28 2.56 7.30", "C 2.52 5.04 6.57", "C 2.52 0.01 6.57", "C 5.02 5.03 6.56", "C 0.01 5.03 6.56", "C 7.55 0.01 6.56", "C 7.55 5.03 6.56", "C 5.03 0.01 6.56", "C 0.00 0.01 6.56", "C 5.05 7.58 6.49", "C 10.05 7.58 6.49", "C 7.55 7.59 6.48", "C 2.52 7.59 6.46", "C 2.52 2.55 6.45", "C 7.55 2.56 6.45", "C 5.03 2.56 6.45", "C 0.00 2.56 6.45"]}, "run_times": ["r²SCAN+rVV10 relaxation of the starting surface in our DFT code, with other functionals' single points (160 atoms): 915 s on 16 vCPUs (Intel Xeon).", "r²SCAN+rVV10 relaxations of a gas in our DFT code, with other functionals' single points, 3 runs (2 to 3 atoms): 291 to 1,543 s each on 8 vCPUs (AMD EPYC).", "relaxations with the treatment undone, on the learned potential PET-MAD-S (1.6): 64 s on 16 vCPUs (AMD EPYC 9755).", "r²SCAN+rVV10 relaxations of the surfaces that products leave behind, in our DFT code, with other functionals' single points, 3 runs (158 to 165 atoms): 777 to 6,052 s each on 16 vCPUs (AMD EPYC 9755, Intel Xeon, Intel Xeon 6975P-C).", "HSE06 single points in our DFT code, from r²SCAN+rVV10's states, 2 runs (158 to 165 atoms): 101 to 242 s each on one H100.", "a look for atoms to remove, on the learned potential PET-MAD-S (1.6), 2 runs: 74 to 135 s each on 16 vCPUs (Intel Xeon).", "basin hopping on the learned potentials PET-MAD-XS and PET-MAD-S (1.6), 5 runs (168 atoms): 4,694 to 6,353 s each on 16 vCPUs (AMD EPYC, Intel Xeon).", "random changes to structures, with no calculation: 14 s on 4 vCPUs (AMD EPYC).", "relaxations with a learned potential, and not DFT, 5 runs (168 atoms): 1 to 28 s each on one shared H100.", "r²SCAN+rVV10 relaxations of a coverage's candidates in our DFT code, with other functionals' single points, 2 runs (168 atoms): 1,029 to 3,170 s each on 16 vCPUs (AMD EPYC 9755, Intel Xeon)."]}